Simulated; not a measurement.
{"formula": "HfCuSi2", "space_group": "P4/nmm", "property": "relaxed structure and formation energy", "method": {"name": "r²SCAN", "program": "dft", "known_error": "On alloys and other crystals with few anions or none in our tests, it missed measured formation enthalpies by 0.05 eV per atom and volumes by 1.5% on average."}, "notes": ["A learned potential took the relaxation's first steps, and DFT finished it. No distortion of lower symmetry was looked for, except any that an order of spins or orbitals brings, so the crystal may be unstable against one.", "The values with spin–orbit coupling rest on a further run, with no atom moved. All the others leave it out.", "The hull is built from a list of measured and predicted phases of these elements, in the same method. Most of those were relaxed by a learned potential and then loosely by DFT, which in a few left the potential's cell as it was.", "In our tests the cohesive energies of 22 transition metals missed by 0.4 eV per atom on average, and a compound carries its elements' errors in proportion.", "The states at the Fermi level are averaged over about 0.1 eV.", "A label such as Si1 counts that element's sites, in the structure's order.", "The formation energy is relative to hcp Hf, fcc Cu and diamond Si.", "Our list of phases has no other structure of this formula, so none was compared."], "values": {"formation_energy_eV_per_atom": -0.475, "energy_above_hull_meV_per_atom": 8, "cohesive_energy_eV_per_atom": 5.37, "band_gap_eV": 0.0, "states_at_fermi_level_per_eV_per_atom": 0.34, "unenhanced_sommerfeld_coefficient_mJ_per_K2_per_mol_of_atoms": 0.81, "density_g_per_cm3": 8.22, "volume_Å3_per_atom": 15.07, "magnetic_order": "none", "formation_energy_with_spin_orbit_eV_per_atom": -0.474, "band_gap_with_spin_orbit_eV": 0.0, "states_at_fermi_level_with_spin_orbit_per_eV_per_atom": 0.34, "dimensions_of_bonding": 3, "is_polar": false, "nearest_neighbours_Å": {"Cu–Si": 2.39, "Si–Si": 2.59, "Hf–Si": 2.73}, "neighbours": {"Hf": "8 Si (4 at 2.73 and 4 at 2.79 Å) and 4 Cu at 3.01 Å [distorted cuboctahedron]", "Cu": "4 Si at 2.39 Å, 4 Cu at 2.59 Å and 4 Hf at 3.01 Å [cuboctahedron]", "Si1": "4 Si at 2.59 Å and 4 Hf at 2.79 Å", "Si2": "4 Cu at 2.39 Å and 4 Hf at 2.73 Å"}, "shortest_distances_of_other_pairs_Å": {"Hf–Hf": 3.66}, "lowest_mixture_of_other_formulas": [{"formula": "Hf3Cu4Si6", "space_group": "I4/mmm", "share_of_atoms": 0.75, "formation_energy_eV_per_atom": -0.461, "structure_is_by_analogy": true}, {"formula": "Hf4CuSi4", "space_group": "C2/m", "share_of_atoms": 0.173, "formation_energy_eV_per_atom": -0.793, "structure_is_from": "the Materials Project"}, {"formula": "Si", "share_of_atoms": 0.077}], "energy_above_that_mixture_meV_per_atom": 8}, "structure": {"origin_choice": 2, "cell": {"a": 3.661, "c": 8.992}, "sites": [["Hf", "2c", 0.25, 0.25, 0.2662], ["Cu", "2a", 0.75, 0.25, 0], ["Si", "2b", 0.75, 0.25, 0.5], ["Si", "2c", 0.25, 0.25, 0.8299]], "relaxed_in": "r²SCAN", "before_relaxation": {"source": "a calculated one from the Materials Project", "space_group": "P4/nmm", "origin_choice": 2, "cell": {"a": 3.661, "c": 8.964}, "sites": [["Hf", "2c", 0.25, 0.25, 0.2659], ["Cu", "2a", 0.75, 0.25, 0], ["Si", "2b", 0.75, 0.25, 0.5], ["Si", "2c", 0.25, 0.25, 0.8298]]}}, "notes_on_the_results": {"notes": ["The relaxed crystal is itself among the listed phases, one from the Materials Project, and the Materials Project or the COD lists a sample in its space group.", "No lower state came from starting with parallel spins."]}, "run_times": {"relaxation_and_ground_state": ["The learned potential PET-MAD, first guess at the structure, which DFT may not use (8 atoms): 11 s on 4 vCPUs (AMD EPYC).", "r²SCAN single point, 5 runs (8 atoms): from 5 s (256 k-points, light settings) to 47 s (256 k-points, spin-polarised, light settings) on 4 vCPUs, summing to 88 s.", "r²SCAN relaxation (8 atoms, 294 k-points, 6 steps): 80 s on 4 vCPUs (AMD EPYC 7R43).", "r²SCAN single point with band energies (8 atoms, 384 k-points, bands at 178 k-points): 11 s on 4 vCPUs (AMD EPYC 9R45).", "r²SCAN single point with density of states (8 atoms, 144 k-points, 1,152-point k-mesh for the density of states): 10 s on 4 vCPUs (AMD EPYC).", "r²SCAN+SOC single point with density of states (8 atoms, 144 k-points, 1,152-point k-mesh for the density of states): 29 s on 16 vCPUs (AMD EPYC).", "Together these used 21 vCPU-minutes."]}}